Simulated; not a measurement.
{"formula": "NaAlSiO4", "space_group": "P2_13", "property": "spin–orbit splittings at the band edges", "method": {"name": "r²SCAN with spin–orbit coupling", "program": "dft", "known_error": "In our tests on 11 semiconductors with no atom heavier than tellurium, r²SCAN's split-off energies were typically 5% under the measured ones (in Carrier and Wei, arXiv:cond-mat/0403409), while its gaps are usually too narrow, and its spin splittings have had only one test against measurement (Sakano et al., arXiv:1205.3005)."}, "notes": ["The bands, and so the gap, were made self-consistent with spin–orbit coupling, with no atom moved.", "Coordinates of k are in the reciprocal axes of the conventional cell.", "The remaining notes are on the crystal's structure and ground state.", "A real form can lie above another if it is made at high pressure or temperature. DFT can also misrank two forms, as r²SCAN puts rutile above anatase, and hcp Co above bcc.", "The gap in r²SCAN is typically 20 to 30% too narrow, by our tests."], "caution": "The crystal's structure or ground state is in some doubt; see the notes after the results.", "values": {"r²SCAN_gap_without_the_coupling_eV": 5.18, "r²SCAN_gap_with_the_coupling_eV": 5.18, "valence_top_at": "near k = (0.46, 0.46, 0.46)", "conduction_bottom_at": "Γ", "valence_spin_splitting_meV": 2, "conduction_spin_splitting_meV": 0, "conduction_spin_splitting_coefficient_α_eV_Å": "under 0.05"}, "structure": {"cell": {"a": 7.335}, "sites": [["Na", "4a", 0.2732, 0.2732, 0.2732], ["Al", "4a", 0.7843, 0.7843, 0.7843], ["Si", "4a", 0.5226, 0.5226, 0.5226], ["O", "4a", 0.6486, 0.6486, 0.6486], ["O", "12b", 0.0277, 0.372, 0.8343]], "relaxed_in": "r²SCAN", "starting_structure": "a calculated one from the Materials Project"}, "ground_state": {"method": "r²SCAN", "program": "dft", "energy_above_hull_meV_per_atom": 18, "magnetic_order": "none"}, "notes_on_the_results": {"notes": ["Without the coupling, neither edge is a threefold level that lies clear of the other bands, so no split-off energy is given.", "Spins at the valence edge: the next level's spin isn't opposed to the edge's. The edge and the nearest level with an opposed spin lie 1.9 meV apart. The edge lies 0.062 Å⁻¹ from R, where time reversal makes them meet, and 3.3 meV higher than the band there. That is more than the splitting, so the edge has been moved by something else, and no linear coefficient describes it.", "Spins at the conduction edge: the band's two branches lie within 1 meV of each other. Near Γ they have no splitting that is linear in k, or one with a coefficient under 0.05 eV Å.", "The remaining notes are on the crystal's structure and ground state.", "The crystal lies 18 meV per atom above another structure of this formula, a measured one (COD 2100988) in space group Pca2_1."]}, "run_times": {"this_property": ["r²SCAN+SOC single point with band energies (28 atoms, 3×3×3 k-mesh, with a search for the band edges over many further k-points): 69 s on 16 vCPUs (AMD EPYC)."]}}